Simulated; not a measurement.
{"formula": "Na2Cu2Zr3S8", "space_group": "C2/m", "property": "refractive index and optical absorption", "method": {"name": "r²SCAN by independent particles, moved to HSE06's gap, without excitons, local fields, phonons or spin–orbit coupling", "program": "dft", "known_error": "In our tests on 54 crystals with direct gaps over 1.2 eV, it missed the refractive index measured below the gap by 3% on average, while Abbe numbers were about a quarter too high, and absorption near the edge was often only half the measured."}, "notes": ["The onsets share the error of HSE06's gap. In our tests on nine compounds of Cu with an early transition metal, HSE06 was usually too wide, by 0.3 eV on average, and in two such oxides of Ag it was within 0.25.", "The remaining notes are on the crystal's structure and ground state.", "r²SCAN puts Cu's and Ag's filled d levels too high, so such a compound's gap is typically 0.6 to 1.1 eV too narrow, and can close."], "caution": "Some of these results are doubtful; see the notes after them.", "values": {"refractive_index_at_long_wavelengths": 2.72, "electronic_permittivity": 7.37, "refractive_index_at_589_nm": 3.09, "refractive_index_at_589_nm_by_polarisation": {"at 11° from a": 2.8, "along b": 3.1, "at 32° from c": 3.36}, "birefringence_at_long_wavelengths": 0.381, "birefringence_at_589_nm": 0.557, "abbe_number": null, "onset_of_direct_absorption_at_1_per_μm_eV": 1.69, "onset_above_band_gap_eV": 0.09, "onset_of_direct_absorption_at_10_per_μm_eV": 2.74, "direct_absorption_at_589_nm_per_μm": 2.3, "efficiency_of_an_ideal_solar_cell_0.5_μm_thick_by_direct_absorption_percent": 25.9}, "structure": {"cell": {"a": 13.139, "b": 3.698, "c": 13.569, "beta": 110.53}, "sites": [["Na", "4i", 0.1603, 0, 0.789], ["Cu", "4i", 0.4464, 0, 0.8046], ["Zr", "2a", 0, 0, 0], ["Zr", "4i", 0.1584, 0, 0.3795], ["S", "4i", 0.1573, 0, 0.1863], ["S", "4i", 0.1942, 0, 0.5786], ["S", "4i", 0.3951, 0, 0.0564], ["S", "4i", 0.4841, 0, 0.6533]], "relaxed_in": "r²SCAN", "starting_structure": "a guess, made by putting other elements into another crystal's structure, and relaxing or resizing it with learned potentials"}, "ground_state": {"method": "r²SCAN", "program": "dft", "energy_above_hull_meV_per_atom": 0, "magnetic_order": "none"}, "notes_on_the_results": {"notes": ["Every transition is moved up by 0.63 eV, which makes the least direct gap 1.65 eV, as in HSE06. The band gap in HSE06 is 1.59 eV, and without phonons nothing is absorbed between the two.", "The transition across r²SCAN's least direct gap, at Γ, is weak: its Kane energy 2|p|²/m is 0.17 eV, as a mean over polarisations. That is summed over the 2 transitions within about 0.03 eV of the lowest. The first transition at that point whose mean Kane energy is 1 eV or more lies 1.10 eV higher.", "Some polarisation reaches 1 per μm at 1.67 eV, and at 2.12 eV all of them do, a spread of 0.45 eV. The first polarisation lies along b and the last nearly perpendicular to the ab plane, 90° apart.", "Up to 9 eV, the mean ε₂, smoothed by 0.1 eV, has peaks of 11 at 3.6 eV and 8.2 at 6.6 eV.", "Light of 589 nm lies above the direct gap, so the index there is the real part of a complex one, which we haven't tested and which can change fast with the wavelength. The mean index rises by 0.4133 from 656 to 486 nm, for an Abbe number of 5.1, which doesn't count, since the crystal absorbs at or near those wavelengths.", "Sunlight (AM1.5G) offers 25.7 mA/cm² above the band gap of 1.59 eV, of which a film 500 nm thick on a mirror, with no reflection at its front, absorbs 21.8 by direct transitions. With only the radiative loss of a perfect absorber with that gap, a film's efficiency would be 25.9%."]}, "run_times": {"this_property": ["HSE06 single point with band energies (15 atoms, 64 k-points, bands at 5 k-points): 30 s on 16 vCPUs (AMD EPYC).", "r²SCAN single point with independent-particle optics (15 atoms, 135 k-points, 145 bands, k·p interpolation between the k-points): 29 s on 16 vCPUs (AMD EPYC).", "r²SCAN single point with independent-particle optics (15 atoms, 135 k-points, 1 k-point for the optics, 37 empty bands): 14 s on 16 vCPUs (AMD EPYC).", "Together these used 19 vCPU-minutes."]}}